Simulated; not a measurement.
{"formula": "Mn2Sb", "space_group": "P4/nmm", "property": "relaxed structure and ground state", "method": {"name": "B3LYP", "program": "dft", "in_general": "The crystal is relaxed with density functional theory in a plane-wave PAW code, using B3LYP, a hybrid functional that was fitted to molecules, with a fifth of exact exchange, with spin. DFT starts from a learned potential's guess (PET-MAD or PET-OMat) where that lies near the starting structure, and from the starting structure too where the guess goes far. A few collinear magnetic orders are tried wherever a moment survives, and the relaxation keeps the starting symmetry unless such an order lowers it. All this is at 0 K, for perfectly ordered crystals, without zero-point energy, spin–orbit coupling, a Hubbard U or long-range dispersion forces. Here r²SCAN relaxes each crystal first and searches its magnetic orders. B3LYP then relaxes it again on a coarser k-mesh, and its energy is corrected to the usual mesh by the change that r²SCAN shows between the two. In HSE06, where we tested it, that leaves an error of about 2 meV per atom in an insulator, and up to 20 in a metal. Where both functionals give a crystal no moments and a gap of over 0.15 eV, and r²SCAN shows that the coarser mesh displaces its structure, that is corrected in the same way.", "caveats": ["In a magnetic alloy or element, B3LYP has several states of the d orbitals, and one of lower symmetry may lie below this one. In our tests in HSE06 one did in four of eight such metals, by 0.04 to 0.21 eV per atom. Opposed spins can themselves lower the symmetry and reach such a state, so the difference between the two orders may be off by as much."]}, "notes": ["In a magnetic alloy or element, B3LYP has several states of the d orbitals, and one of lower symmetry may lie below this one. In our tests in HSE06 one did in four of eight such metals, by 0.04 to 0.21 eV per atom. Opposed spins can themselves lower the symmetry and reach such a state, so the difference between the two orders may be off by as much.", "B3LYP began from r²SCAN's result, and ran on a coarser k-mesh. Its energy is corrected to the usual mesh by the change that r²SCAN shows between the two, which in a metal leaves it uncertain by 5 to 20 meV per atom."], "caution": "Some of these results are doubtful; see the notes after them.", "values": {"volume_Å3_per_atom": 20.89, "density_g_per_cm3": 6.14, "band_gap_eV": 0.0, "magnetic_order": "ferrimagnetic", "net_spin_moment_μB_per_formula_unit": 0.89, "largest_atomic_spin_moment_μB": 4.49}, "structure": {"origin_choice": 2, "cell": {"a": 4.371, "c": 6.559}, "sites": [["Mn", "2a", 0.75, 0.25, 0], ["Mn", "2c", 0.25, 0.25, 0.2949], ["Sb", "2c", 0.25, 0.25, 0.7287]], "relaxed_in": "B3LYP", "starting_structure": "a measured one from the Crystallography Open Database", "before_relaxation": {"space_group": "P4/nmm", "origin_choice": 2, "cell": {"a": 4.078, "c": 6.557}, "sites": [["Mn", "2a", 0.75, 0.25, 0], ["Mn", "2c", 0.25, 0.25, 0.2897], ["Sb", "2c", 0.25, 0.25, 0.7207]]}}, "measured": ["Measured at an unlisted temperature: a = 4.078 Å and c = 6.557 Å (Zeitschrift für Kristallographie 171, 23, 1985; COD 9008320). The relaxed volume is 14.9% larger. In the measured cell, the relaxed fractional coordinates put every atom within 0.06 Å of its measured place."], "notes_on_the_results": {"notes": ["Relaxed Mn₂Sb: space group P4/nmm, 6 atoms in the primitive cell, 20.89 Å³ per atom, 6.14 g/cm³", "Neighbours: Mn1 has 4 Sb at 2.82 Å and 8 Mn (4 at 2.92 and 4 at 3.09 Å) [cuboctahedron]. Mn2 has 5 Sb (1 at 2.85 and 4 at 3.09 Å) and 4 Mn at 2.92 Å. Sb has 9 Mn (4 at 2.82, 1 at 2.85 and 4 at 3.09 Å).", "Elemental Sb couldn't be calculated in B3LYP, so there is no formation energy.", "Magnetism: undecided, since the lowest states are too close to rank with confidence. One has opposed spins and no net moment, and the results here are for another, which is ferrimagnetic, with a net moment of 0.89 μB per formula unit (μ₀M = 0.165 T). That doubt is from r²SCAN's search. Spins are opposed in all of the Mn1–Mn2 pairs at 2.92 Å and in none of the Mn1–Mn1 pairs at 3.09 Å. The moments within atomic spheres, whose radii are about 0.4 of each atom's shortest bond and so grow with it, are Mn1 −3.85, Mn2 4.49, Sb 0.06 μB. r²SCAN searched the magnetic orders from 20 collinear starts, and its best with opposed spins was then relaxed in B3LYP, as were parallel spins. In B3LYP it lies 91 meV per Mn below them, give or take 30 on these k-meshes. In r²SCAN itself, the best order with opposed spins lies 70 meV per Mn below parallel spins.", "r²SCAN had relaxed the crystal to 18.84 Å³ per atom.", "Band gap (B3LYP): none, so it is a metal. The run keeps the crystal's symmetry, so it would miss a gap that needs orbitals or charges to order."]}, "run_times": {"this_calculation": ["r²SCAN single point, 24 runs (spin-polarised): from 6 s (6 atoms, 294 k-points, light settings) to 22 s (6 atoms, 720 k-points) on 4 vCPUs (AMD EPYC), summing to 4.1 min.", "r²SCAN single point, 6 runs (12 atoms, spin-polarised): from 7 s (392 k-points) to 13 s (144 k-points, light settings) on 16 vCPUs (AMD EPYC), summing to 61 s.", "r²SCAN relaxation, 5 runs (spin-polarised): from 7 s (6 atoms, 384 k-points, 7 steps) to 43 s (12 atoms, 168 k-points, 8 steps) on 16 vCPUs, summing to 78 s.", "B3LYP single point, 4 runs (6 atoms, 108 k-points, spin-polarised): 49 s to 4.4 min each on 16 vCPUs, summing to 10 min.", "B3LYP relaxation, 3 runs (6 atoms, 108 k-points, spin-polarised): from 2.5 min (2 steps) to 6.0 min (7 steps) on 16 vCPUs, summing to 14 min.", "Together these used 7.3 vCPU-hours."]}}